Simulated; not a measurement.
{"formula": "FrMnCl3", "space_group": "P6_3/mmc", "property": "refractive index and optical absorption", "method": {"name": "r²SCAN+U+rVV10 by independent particles, moved to HSE06's gap, without excitons, local fields, phonons or spin–orbit coupling", "program": "dft", "known_error": "We have no test on magnets, and in our tests on 54 other crystals with direct gaps over 1.2 eV, it missed the refractive index measured below the gap by 3% on average."}, "notes": ["In a magnet one shift for all transitions is crude, and those within an ion's own shell, which colour many such crystals, are missing.", "The onsets share the error of HSE06's gap. We have no test on such salts of divalent manganese, and in our tests on ten ionic halides without moments, to which it gave 4 to 6 eV, HSE06 was 1.1 to 2.6 eV narrower than the measured band gap.", "The remaining notes are on the crystal's structure and ground state.", "Nearly all the compounds of Fr from which the hull is built are copies of like elements' compounds, so a missing competing phase is likelier than usual.", "In our tests on five chlorides and bromides, the gap in r²SCAN with a U was up to 1.5 eV too narrow.", "r²SCAN+U+rVV10 can choose the wrong magnetic order, or give one to a crystal that really has none."], "structure": {"cell": {"a": 7.313, "c": 6.182}, "sites": [["Fr", "2c", "1/3", "2/3", 0.25], ["Mn", "2a", 0, 0, 0], ["Cl", "6h", 0.8412, 0.6824, 0.25]], "relaxed_in": "r²SCAN+U+rVV10 (U = 1.7 eV on Mn)", "starting_structure": "a guess, made by putting other elements into another crystal's structure, with its cell estimated from like compounds, by learned potentials and a fit to DFT's volumes"}, "values": {"refractive_index_at_long_wavelengths": 1.76, "electronic_permittivity": 3.08, "refractive_index_at_589_nm": 1.78, "refractive_index_at_589_nm_by_polarisation": {"across c": 1.77, "along c": 1.8}, "birefringence_at_long_wavelengths": 0.02, "birefringence_at_589_nm": 0.022, "abbe_number": 44, "onset_of_direct_absorption_at_1_per_μm_eV": 5.39, "onset_above_band_gap_eV": 0.02, "onset_of_direct_absorption_at_10_per_μm_eV": 5.49, "direct_absorption_at_589_nm_per_μm": 0, "efficiency_of_an_ideal_solar_cell_0.5_μm_thick_by_direct_absorption_percent": 0.0}, "ground_state": {"method": "r²SCAN+U+rVV10", "program": "dft", "energy_above_hull_meV_per_atom": 0, "magnetic_order": "antiferromagnetic"}, "notes_on_the_results": {"notes": ["Every transition is moved up by 0.86 eV, which makes the least direct gap 5.39 eV, as in HSE06. The band gap in HSE06 is 5.37 eV, and without phonons nothing is absorbed between the two.", "The transition across r²SCAN+U+rVV10's least direct gap, at A, is weak: its Kane energy 2|p|²/m is 1.00 eV, as a mean over polarisations (1.5 across c and 0.00 along c). That is summed over the 2 transitions within about 0.03 eV of the lowest. The first transition at that point whose mean Kane energy is 1 eV or more lies 1.97 eV higher.", "Some polarisation reaches 1 per μm at 5.39 eV, and at 5.58 eV all of them do, a spread of 0.19 eV. By axis, it is first reached at 5.39 eV across c and 5.58 eV along c.", "Up to 12 eV, the mean ε₂, smoothed by 0.1 eV, has 5 peaks, of which the lowest in energy and the most prominent are 0.62 at 5.6 eV, 2.7 at 7.5 eV, 3.1 at 8.3 eV and 4.1 at 9.6 eV."]}, "run_times": {"this_property": ["HSE06 single point with band energies (10 atoms, 3×3×3 k-mesh, bands at 6 k-points, spin-polarised): 24 s on 32 vCPUs (Intel Xeon).", "r²SCAN+U+rVV10 single point with independent-particle optics, 2 runs (10 atoms, 150 k-points, spin-polarised): 33 s (1 k-point for the optics, 39 empty bands) and 5.3 min (61 empty bands, k·p interpolation between the k-points) on 16 vCPUs (Intel Xeon).", "Together these used 1.8 vCPU-hours."]}}